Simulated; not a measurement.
{"formula": "LiSr3RuO6", "space_group": "R-3c", "property": "Mössbauer parameters", "of": {"nucleus": "99Ru"}, "method": {"name": "r²SCAN", "program": "dft", "known_error": "In our tests its isomer shifts missed 11 measured ones by 0.06 mm/s on average, of a range of 1.9."}, "notes": ["The parameters are for atoms at rest. Velocities are for the γ ray of 89.4 keV. The coupling is eQVzz, for the excited level's tabulated quadrupole moment Q of +231 mb (Stone, IAEA, INDC(NDS)-0833, 2021).", "The hyperfine field rests on the calculated magnetic order, leaves out its orbital and dipolar parts, which can be as large, and isn't given as a value. In our tests on two oxides, with parallel spins, it was 0.9 and 2.9 times the measured one.", "The isomer shift is against Ru metal, from the density at the nucleus by a straight line that is fitted to the measured shifts of 11 sites. Four of those are complex ions, which we calculated in salts of our own choice. We haven't compared this nucleus's calculated couplings with measured ones.", "The gradients are those of the magnetic state, whose order, uneven filling of the orbitals or slight distortion can give a site a gradient or an asymmetry that the structure's symmetry forbids.", "The gradient at Ru depends on how its open d shell is filled, which spin–orbit coupling, left out here, can change. In our tests on four salts of Fe with nearly degenerate d orbitals, the splittings were mostly 1.6 to 3 times too large.", "The remaining notes are on the crystal's structure and ground state.", "r²SCAN can choose the wrong magnetic order, or give one to a crystal that really has none."], "caution": "The crystal's structure or ground state is in some doubt; see the notes after the results.", "values": {"sites": {"Ru": {"isomer_shift_mm_per_s": 0.09, "quadrupole_coupling_mm_per_s": -0.07, "Vzz_1e21_V_per_m2": -0.95, "asymmetry": 0, "Vzz_axis": "along c", "contact_hyperfine_field_T": null}}}, "structure": {"cell": {"a": 9.643, "c": 11.088}, "sites": [["Li", "6a", 0, 0, 0.25], ["Sr", "18e", 0.3587, 0, 0.25], ["Ru", "6b", 0, 0, 0], ["O", "36f", 0.0216, 0.1739, 0.395]], "relaxed_in": "r²SCAN", "starting_structure": "a calculated one from the Materials Project"}, "ground_state": {"method": "r²SCAN", "program": "dft", "energy_above_hull_meV_per_atom": 0, "magnetic_order": "antiferromagnetic"}, "notes_on_the_results": {"notes": ["At Ru the calculation gives a contact hyperfine field of size 47.8 T.", "By Löwdin's projections, Ru's d orbitals hold 6.01 electrons, and dxy + dx²−y² − (dxz + dyz)/2 − dz² is +0.03, with z along the axis of Vzz. These counts move charge from anions to cations, so they compare only between sites with like neighbours, and to about 0.03 electron. A positive imbalance makes Vzz more positive, but uneven p orbitals, which aren't counted, often outweigh it.", "The remaining notes are on the crystal's structure and ground state.", "Without a U, the gap in r²SCAN of a compound with moments on an open d shell can be several times too narrow.", "The ground state leaves out spin–orbit coupling, which is strong on Ru, and can change or remove the moments, and with them the order and any gap."]}, "run_times": {"this_property": ["r²SCAN single point with electric field gradients (22 atoms, 128 k-points, spin-polarised): 22 s on 16 vCPUs (AMD EPYC).", "r²SCAN single point (22 atoms, 128 k-points, spin-polarised): 24 s on 16 vCPUs (AMD EPYC).", "Together these used 12 vCPU-minutes."]}}